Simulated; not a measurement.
{"formula": "Mg3AgBi", "space_group": "P2_1/m", "property": "orbital make-up of the electronic states", "method": {"name": "r²SCAN, with Löwdin's projections of the states", "program": "our DFT code", "known_error": "In our tests on 61 crystals, our DFT code and VASP agreed within 0.05 eV on a centre and 1 point on a share nine times in ten, but another choice of orbitals often changes a share by 10 to 60% of itself, and typically moves a centre by 0.1 eV, or by 0.3 for an early metal's d and 0.7 for a metal's p."}, "notes": ["Our DFT code projects the states on free atoms' orbitals, made orthogonal by Löwdin's method, and our own script averages over energy, so counts and shares are approximate.", "A shell's centre is the mean energy of the middle 80% of its filled states, over all its element's atoms, and its marks are the means around their 10% and 90% points. Its count includes its share of the bonds, so a formally empty shell has one too.", "Energies are from the Fermi level, and states are counted down to −12 eV, or −17 for Bi 6s and Bi 6p. A shell may have gaps between its marks, so its centre is a mean and needn't be a level. Weight in a distant band can pull a mark far out, and the centre too.", "Densities of states are of both spins, and are converged to about 5%, except beside narrow peaks and in dips. Those at the Fermi level are averaged over about 0.1 eV, so beside a steep edge they take in its tail.", "These states are calculated without spin–orbit coupling, which would split Bi 6p."], "caution": "Some of these results are doubtful; see the notes after them.", "structure": {"cell": {"a": 7.396, "b": 4.482, "c": 7.53, "beta": 109.93}, "sites": [["Mg", "2e", 0.0085, 0.25, 0.1962], ["Mg", "2e", 0.3371, 0.25, 0.9522], ["Mg", "2e", 0.6723, 0.25, 0.3739], ["Ag", "2e", 0.0705, 0.25, 0.6082], ["Bi", "2e", 0.6804, 0.25, 0.7856]], "relaxed_in": "r²SCAN", "starting_structure": "a calculated one from the Alexandria database"}, "values": {"filled_shells": {"Ag 4d": {"electrons_per_atom": 9.9, "centre_eV": -5.54, "lower_mark_eV": -6.3, "upper_mark_eV": -4.7}, "Bi 6s": {"electrons_per_atom": 1.9, "centre_eV": -11.51, "lower_mark_eV": -11.8, "upper_mark_eV": -7.9}, "Bi 6p": {"electrons_per_atom": 4.6, "centre_eV": -3.07, "lower_mark_eV": -5.3, "upper_mark_eV": -1.3}}, "states_at_the_fermi_level_per_eV_per_atom": 0.33, "mean_states_per_eV_per_atom_in_ranges_from_the_fermi_level": {"−1.5 to 0 eV": 0.27, "−0.3 to 0 eV": 0.29, "0 to 0.3 eV": 0.38, "0 to 1.5 eV": 0.38}, "shares_at_the_fermi_level_percent": {"Bi 6p": 15, "Ag 4d": 2, "Bi 6s": 1, "the rest": 82}, "states_at_the_fermi_level_per_eV_per_atom_of_its_element": {"Ag 4d": 0.029, "Bi 6s": 0.024, "Bi 6p": 0.25}}, "ground_state": {"method": "r²SCAN", "program": "our DFT code", "energy_above_hull_meV_per_atom": 107, "magnetic_order": "none"}, "notes_on_the_results": {"notes": ["Within 1.5 eV of the Fermi level the density of states, per eV and atom and averaged over about 0.1 eV, is highest (0.43) at +1.35 eV. Within 1.5 eV of the Fermi level it is lowest (0.22) at −0.85 eV.", "The rest of the states lies in shells that aren't named, such as most elements' outer s, or in no orbital, as between the atoms. At the Fermi level it is so large that the named shells are a poor description. Most metals' empty p shells aren't projected on, so their neighbours' counts and shares take in part of that weight."]}, "run_times": {"this_property": ["Our DFT code, r²SCAN single point with density of states (10 atoms, 200 k-points, 1,500-point k-mesh for the density of states): 53 s on 16 vCPUs (Intel Xeon)."]}}